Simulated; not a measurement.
{"formula": "ScCu3Si2", "space_group": "Immm", "property": "Bader charges", "method": {"name": "r²SCAN, with Bader's analysis of the density", "program": "our DFT code", "known_error": "In our tests on over 100 crystals, our DFT code's and VASP's mean charges of an element differed by 0.01 e in the median, and by about 0.3 e at most, in perchlorates, where our DFT code's match a calculation with all the electrons."}, "notes": ["Sites are numbered by element in the order of the structure's list, and are given only where an element's atoms differ by 0.05 e or more.", "A Bader charge is not an oxidation state: in a salt it's usually smaller, and in an alloy it also counts how the atoms share the space.", "Our own script averages the atoms' charges, and gives any maximum of the density on a bond between two like atoms of a non-metal or metalloid to those atoms.", "Electrons between the atoms, as in an electride, count as an atom's unless the density has a maximum there."], "values": {"mean_charges_e": {"Sc": 1.56, "Cu": -0.27, "Si": -0.38}, "charges_of_unlike_sites_e": {"Si1": -0.5, "Si2": -0.26}, "mean_basin_volumes_Å3": {"Sc": 10.3, "Cu": 13.8, "Si": 16.3}}, "structure": {"cell": {"a": 3.954, "b": 7.013, "c": 12.179}, "sites": [["Sc", "4i", 0, 0, 0.1338], ["Cu", "4g", 0, 0.3324, 0], ["Cu", "8l", 0, 0.2032, 0.3216], ["Si", "4h", 0, 0.3351, 0.5], ["Si", "4j", 0.5, 0, 0.3144]], "relaxed_in": "r²SCAN", "starting_structure": "a calculated one from the Alexandria database"}, "ground_state": {"method": "r²SCAN", "program": "our DFT code", "energy_above_hull_meV_per_atom": 78, "magnetic_order": "none"}, "run_times": {"this_property": ["Our DFT code, r²SCAN single point with Bader charges (12 atoms, 540 k-points): 13 s on 16 vCPUs (AMD EPYC)."]}}